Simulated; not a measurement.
{"guest": "Br", "face": "tetragonal MoSi₂(112)", "about": "Br in place of Si, from the face inwards. That bears on whether it gathers at the face of a growing film of MoSi2, or is buried in it. The face was cut from the crystal with a = 3.22, c = 7.87 Å, with Si outermost. Its outer atoms shift off their symmetric places, in patterns that lie within 0.02 eV a cell of one another.", "method": "Plane-wave PAW DFT in VASP 6.6.1, with its usual datasets at 450 eV. rev-vdW-DF2 made the structures, from the proposals of the learned potential PET-MAD. RPBE, BEEF-vdW and r²SCAN+rVV10 are single points on those, with all lengths scaled to each one's own lattice. The face is an ideal one, in a small cell with no other defect, and energies are electronic unless they say otherwise. The slab is Mo20Si48, 10.3 Å thick with its lowest 20 atoms held, in a cell of 0.83 nm² by 24 Å. Its k-mesh is 3×2 shifted for structures and 4×4 shifted for energies, which are extrapolated from a Gaussian smearing of 0.2 eV, and have a dipole correction. The slab's runs have no spin, and each state was tested for a magnet from one start in rev-vdW-DF2. As the clean slab relaxed, an atom moved by 0.34 Å from the ideal cut. Against rev-vdW-DF2's, lengths are +0.5% in RPBE, +0.0% in BEEF-vdW, -0.5% in r²SCAN+rVV10. The guest is counted from HBr less ½ H2, in the gas, and the atom that it replaces from solid Si, which needn't be in equilibrium with this compound.", "search": "One Si atom was replaced in each of 4 of its planes. At each site, PET-MAD relaxed 32 starts up to 1.5 Å off the site, and DFT the lowest one or two that stayed within 2.4 Å of it and left the other atoms on theirs. Any structure in which whole planes of the film had slid was set aside, even if lower, since these values are for the unfaulted film. The guest may be lower between the atoms, on top of the face, or where a neighbour has filled the site, none of which is sought here, and nor is any barrier.", "known_errors": ["Our check against measurements, mostly quoted ones, had only lone atoms in pure metals, with no halogen and only two on a lattice site. It added the interstitials' zero-point energies. For the deepest H's energy against the enthalpy of solution in the bulk, in 14 cases (H), rev-vdW-DF2 was off by a mean 0.11 eV (24% of their mean size), and by 21% in the changes between them, which met our mark. The first figure is 42% in RPBE, 52% in BEEF-vdW and 23% in r²SCAN+rVV10. For the face's state against the deepest, beside the enthalpy of segregation, in 15 cases (C, S, Si and H), rev-vdW-DF2 was off by a mean 0.29 eV (23% of their mean size), and by 56% in the changes between them, which missed our mark. The first figure is 25% in RPBE, 25% in BEEF-vdW and 30% in r²SCAN+rVV10. Those on a lattice site were off by 0.70 eV (50%) and 0.75 eV (79%), against measurements that we had marked beforehand as weak.", "In random samples, the differences between a case's states and tops moved by a mean 0.01 eV (1% of their mean size) and at most 0.10 eV, in 174 cases, with two more k-points each way in rev-vdW-DF2. Lone atoms' formation energies then moved by a mean 0.01 eV (1% of their mean size) and at most 0.14 eV, in 171 cases. The Bader charges' grid wasn't tested.", "Our DFT code, a second code with its own datasets, differed on the energies between states and tops by a mean 0.02 eV (1% of their mean size) and at most 0.14 eV, in 122 cases, and in r²SCAN+rVV10 by a mean 0.02 eV (1% of their mean size) and at most 0.15 eV, in 122 cases. It didn't repeat the formation energies.", "On lattice sites, a larger slab moved those differences in rev-vdW-DF2 by a mean 0.11 eV (13% of their mean size) and at most 0.53 eV, in 18 cases, and the formation energies by a mean 0.09 eV (5% of their mean size) and at most 0.59 eV, in 20 cases.", "Between the atoms, a larger slab moved those differences in rev-vdW-DF2 by a mean 0.08 eV (4% of their mean size) and at most 0.37 eV, in 9 cases, and the formation energies by a mean 0.05 eV (4% of their mean size) and at most 0.20 eV, in 9 cases.", "With three times the starts, on the same potential, 1 of 119 states and 1 of 15 tops were new or over 0.05 eV lower."], "sites": [{"site_under_the_outermost_atoms_Å": 0.0, "the_guest_lies": "beside or over the vacancy, rather than in it", "formation_energy_eV": {"rev-vdW-DF2": -0.52, "RPBE": 0.01, "BEEF-vdW": -0.37, "r²SCAN+rVV10": -0.39, "range": "0.53 eV, 164% of their mean size", "signs": "too near zero to tell"}, "energy_over_that_at_4.4_Å_eV": {"rev-vdW-DF2": -4.01, "RPBE": -4.3, "BEEF-vdW": -4.39, "r²SCAN+rVV10": -4.44, "range": "0.43 eV, 10% of their mean size", "signs": "agree"}, "in_rev-vdW-DF2": {"move_off_the_site_Å": 1.64, "height_over_the_clean_face's_outermost_atoms_Å": 1.2, "nearest_neighbours_Å": {"Mo": [2.59]}, "bader_charge_e": -0.49, "largest_move_of_a_film_atom_Å": 0.26, "it_and_its_neighbours_Å": "Br 0.00 0.00 1.20; Mo -0.06 -1.16 -1.11"}}, {"site_under_the_outermost_atoms_Å": 0.5, "the_guest_lies": "beside or over the vacancy, rather than in it", "formation_energy_eV": {"rev-vdW-DF2": -0.53, "RPBE": -0.06, "BEEF-vdW": -0.4, "r²SCAN+rVV10": -0.54, "range": "0.48 eV, 125% of their mean size", "signs": "agree"}, "energy_over_that_at_4.4_Å_eV": {"rev-vdW-DF2": -4.02, "RPBE": -4.37, "BEEF-vdW": -4.43, "r²SCAN+rVV10": -4.6, "range": "0.58 eV, 13% of their mean size", "signs": "agree"}, "in_rev-vdW-DF2": {"move_off_the_site_Å": 1.88, "height_over_the_clean_face's_outermost_atoms_Å": 1.08, "nearest_neighbours_Å": {"Si": [2.4], "Mo": [2.73]}, "bader_charge_e": -0.55, "largest_move_of_a_film_atom_Å": 0.31, "it_and_its_neighbours_Å": "Br 0.00 0.00 1.08; Si -1.64 -1.41 0.03; Mo -1.20 1.05 -1.14"}}, {"site_under_the_outermost_atoms_Å": 2.5, "the_guest_lies": "in the site", "formation_energy_eV": {"rev-vdW-DF2": 3.33, "RPBE": 4.2, "BEEF-vdW": 3.89, "r²SCAN+rVV10": 3.97, "range": "0.87 eV, 23% of their mean size", "signs": "agree"}, "energy_over_that_at_4.4_Å_eV": {"rev-vdW-DF2": -0.16, "RPBE": -0.11, "BEEF-vdW": -0.13, "r²SCAN+rVV10": -0.09, "range": "0.07 eV, 57% of their mean size", "signs": "agree"}, "in_rev-vdW-DF2": {"move_off_the_site_Å": 0.1, "height_over_the_clean_face's_outermost_atoms_Å": -2.38, "nearest_neighbours_Å": {"Mo": [2.57, 2.62, 2.62, 2.63, 2.65], "Si": [2.73, 2.73, 2.77, 2.77, 2.81]}, "bader_charge_e": -0.51, "largest_move_of_a_film_atom_Å": 0.46, "it_and_its_neighbours_Å": "Br 0.00 0.00 -2.38; Mo 0.00 2.26 -1.16; Mo 2.26 1.14 -3.06; Mo -2.26 1.14 -3.05; Mo 0.00 -2.32 -1.14; Mo 0.00 0.02 -5.03; Si 0.00 -2.35 -3.76; Si 0.00 2.36 -3.75; Si -2.33 -1.17 -1.46; Si 2.33 -1.17 -1.45; Si -0.03 -0.10 0.43"}}, {"site_under_the_outermost_atoms_Å": 4.4, "the_guest_lies": "in the site", "formation_energy_eV": {"rev-vdW-DF2": 3.49, "RPBE": 4.31, "BEEF-vdW": 4.02, "r²SCAN+rVV10": 4.05, "range": "0.82 eV, 21% of their mean size", "signs": "agree"}, "in_rev-vdW-DF2": {"move_off_the_site_Å": 0.06, "height_over_the_clean_face's_outermost_atoms_Å": -4.29, "nearest_neighbours_Å": {"Mo": [2.55, 2.63, 2.64, 2.64, 2.66], "Si": [2.75, 2.75, 2.75, 2.8, 3.02]}, "bader_charge_e": -0.5, "largest_move_of_a_film_atom_Å": 0.31, "it_and_its_neighbours_Å": "Br 0.00 0.00 -4.29; Mo 0.00 2.23 -3.07; Mo 0.00 -2.31 -3.05; Mo -2.28 1.13 -5.01; Mo 2.28 1.13 -5.01; Mo 0.00 0.00 -6.95; Si -2.38 -1.20 -3.64; Si 2.39 -1.20 -3.64; Si 0.00 2.35 -5.73; Si 0.00 -2.39 -5.74; Si 0.00 0.02 -1.27"}}], "doubts": ["Some of these results are doubtful; see the notes after them."], "notes_on_the_results": {"doubts": ["The state at 0.0 Å isn't the lowest that was found. A structure with the guest over 2.4 Å from the site lies 0.07 eV lower, in rev-vdW-DF2 on the structures' mesh, and such structures weren't sought for themselves."]}, "run_times": ["rev-vdW-DF2 single points on a crystal at several volumes in VASP, 2 runs (2 to 3 atoms): 395 to 444 s each on 16 vCPUs (AMD EPYC).", "RPBE single points on a crystal at several volumes in VASP, 2 runs (2 to 3 atoms): 23 to 72 s each on 16 vCPUs (AMD EPYC).", "BEEF-vdW single points on a crystal at several volumes in VASP, 2 runs (2 to 3 atoms): 395 to 454 s each on 16 vCPUs (AMD EPYC).", "r²SCAN+rVV10 single points on a crystal at several volumes in VASP, 2 runs (2 to 3 atoms): 367 to 568 s each on 16 vCPUs (AMD EPYC).", "a search with the learned potential PET-MAD, 6 runs (68 atoms): 60 to 111 s each on 16 vCPUs (AMD EPYC, Intel Xeon).", "rev-vdW-DF2 relaxation of a slab in VASP, with the learned potential PET-MAD choosing the steps, 11 runs (68 atoms): 604 to 1,331 s each on 16 vCPUs (AMD EPYC, Intel Xeon).", "rev-vdW-DF2 single point on a slab in VASP, with Bader's charges by critic2, 5 runs (68 atoms): 486 to 678 s each on 16 vCPUs (AMD EPYC, Intel Xeon).", "RPBE, BEEF-vdW and r²SCAN+rVV10 single points on a slab in VASP, 5 runs (68 atoms): 2,379 to 3,738 s each on 16 vCPUs (AMD EPYC, Intel Xeon).", "rev-vdW-DF2 test for spin in VASP, 5 runs (68 atoms): 922 to 1,069 s each on 16 vCPUs (AMD EPYC, Intel Xeon).", "rev-vdW-DF2 relaxation of a molecule, and its single points in four functionals, in VASP, 2 runs (2 atoms): 132 to 145 s each on 16 vCPUs (AMD EPYC)."]}